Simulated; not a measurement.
{"formula": "Rb3WF6", "space_group": "P4/mnc", "property": "a calculation that gave no result", "of": {"calculation": "magnetocrystalline anisotropy", "settings": {"functional": "r2SCAN", "self-consistent": false}}, "method": {"name": "magnetocrystalline anisotropy, for the crystal as relaxed in r²SCAN+U (U = 3 eV on W)", "program": "dft"}, "notes": ["The remaining notes are on the crystal's structure and ground state.", "The gap in r²SCAN+U may be too narrow, but a U on Mo or W can also open a gap in a crystal that is really a metal.", "The magnetic orders were compared without spin–orbit coupling, which is strong on W, and can change which is lowest.", "r²SCAN+U can choose the wrong magnetic order, or give one to a crystal that really has none."], "caution": "The crystal's structure or ground state is in some doubt; see the notes after the results.", "structure": {"cell": {"a": 6.433, "c": 9.494}, "sites": [["Rb", "2a", 0, 0, 0], ["Rb", "4d", 0, 0.5, 0.25], ["W", "2b", 0, 0, 0.5], ["F", "4e", 0, 0, 0.2805], ["F", "8h", 0.2076, 0.3629, 0]], "relaxed_in": "r²SCAN+U (U = 3 eV on W)", "starting_structure": "a calculated one from the Alexandria database"}, "ground_state": {"method": "r²SCAN+U", "program": "dft", "energy_above_hull_meV_per_atom": 13, "magnetic_order": "ferromagnetic", "kind_of_order_is_decided_in_this_method": false}, "notes_on_the_results": {"notes": ["The anisotropy is not settled, since the spins' response to spin–orbit coupling could not be solved in second variation. Self-consistent runs, which don't need that response, weren't made.", "The remaining notes are on the crystal's structure and ground state.", "The lowest calculated mixture of competing phases rests on the fitted energy of W, with which that metal's compounds are usually off by 0.1 eV for each of its atoms, and seldom by over 0.3. Alloys and other metal-rich compounds of W are left out in r²SCAN+U, and one of them might lower the mixture.", "The magnetic order is undecided, since the lowest states are too close to rank with confidence.", "The gap depends on the order: in r²SCAN+U and on the same k-points, another state, with opposed spins and no net moment, has a gap that is 0.12 eV wider."]}, "run_times": {"this_calculation": ["r²SCAN single point with force-theorem magnetic anisotropy, stopped by an error (20 atoms, 32 k-points, spin-polarised): 37 s on 16 vCPUs (Intel Xeon).", "r²SCAN single point (20 atoms, 32 k-points, spin-polarised): 68 s on 4 vCPUs (Intel Xeon).", "pymatgen, Ewald sums of magnetic dipoles: 1 s on 4 vCPUs (Intel Xeon).", "Together these used 14 vCPU-minutes."]}}